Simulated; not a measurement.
{"material": "amorphous Ta₀.₉Zn₀.₁O₂.₃₅ on 4H-SiC", "family": "amorphous insulators on GaN and silicon carbide", "design": {"channel": "4H-SiC", "host": "Ta", "guest": "Zn", "share": 0.1, "nitrogen": 0}, "what": "one periodic stack of amorphous Ta₀.₉Zn₀.₁O₂.₃₅ and 4H-SiC(0001), with two interfaces", "formula": "Ta26Zn3C120H24O80Si120", "method": "Quenched from the melt with the learned potential PET-MAD, and partly relaxed in r²SCAN with the channel's inner planes held. The barriers use this stack's line-up, HSE06 edges for the channel, and dielectric-dependent PBE0 edges for the vibrating glass. The channel is two mirrored halves, whose backs are capped with hydrogen and face each other across a gap.", "check_against_measurements": {"summary": "Barriers for holes were compared with 18 photoemission values from three groups, mostly of simple oxides on GaN. A change of insulator within one group's values was 0.63 eV off, against 1.03 eV for predicting no change, but among the metal oxides alone it was hardly better than predicting no change. Barriers for electrons failed the same check (1.6 eV off, no better than no change), and oxynitrides, the interface's own dipole and the other properties are unchecked.", "properties": {"barrier for holes": {"bar": "missed, with an error in a change of 0.63 eV, where 0.5 was allowed and predicting no change gives 1.03", "least_change_taken_as_resolved": "0.65 eV"}}, "failed": {"barrier for electrons": "an error in a change of 1.63 eV, against a bar of 0.50 and 1.60 for predicting no change"}}, "known_limit": "Against 12 measured cases on GaN and SiC, ten of this method's conduction edges were within about 0.8 eV, as often high as low. MgO's was about 3 eV too low, and that of an oxide of Al and Ti 1.5 eV too high. So a change in the barrier for electrons between insulators was no better than predicting none.", "caveats": ["By our own rule, a cell is partly crystallised if its cations' strongest Bragg peak is over half a perfect crystal's. Glassy ones have 0.15 to 0.4 of it, and some lie between.", "The hybrid's gaps of these glasses can miss those of real films by about 2 eV either way. Silica's is 9.9 eV against a measured 8.9 (Afanas'ev and Stesmans, 2000), and MgO's barriers on GaN are 2.3 eV for holes and 0.1 for electrons, against a measured 1.2 and 2.8 (Supardan and colleagues, 2019)."], "quench_ps": 13.8, "partly_crystallised": false, "strongest_bragg_peak_of_the_cations": 0.207, "barriers_ev": {"electrons": 0.445, "holes": 1.911}, "r2scan_gap_at_one_k_point_ev": 1.267, "largest_force_left_ev_angstrom": 0.639, "structure_from_learned_potential": {"lattice_angstrom": [[9.228, 5.328, 0.0], [-9.228, 5.328, 0.0], [0.0, 0.0, 45.231]], "sites_fractional": [["Si", 0.0013, 0.5006, 0.5987], ["Si", 0.1695, 0.837, 0.6076], ["Si", 0.9997, 0.004, 0.607], ["Si", 0.1773, 0.3348, 0.6072], ["Si", 0.3379, 0.6593, 0.6091], ["Si", 0.3351, 0.1636, 0.6063], ["Si", 0.5048, 0.5022, 0.6044], ["Si", 0.6723, 0.8409, 0.6068], ["Si", 0.4983, 0.9991, 0.6062], ["Si", 0.6624, 0.3295, 0.6049], ["Si", 0.8289, 0.6628, 0.6082], ["Si", 0.8292, 0.1669, 0.6023], ["C", 0.1706, 0.6678, 0.5943], ["C", 0.3326, 0.998, 0.5912], ["C", 0.168, 0.1656, 0.5928], ["C", 0.3362, 0.4992, 0.5913], ["C", 0.4996, 0.831, 0.5936], ["C", 0.4989, 0.3322, 0.5912], ["C", 0.6706, 0.6716, 0.5922], ["C", 0.8362, 0.0033, 0.5907], ["C", 0.6633, 0.1657, 0.5906], ["C", 0.8329, 0.4988, 0.592], ["C", 0.9984, 0.8325, 0.5948], ["C", 0.0049, 0.3342, 0.5929], ["Si", 0.1686, 0.668, 0.5504], ["Si", 0.3331, 0.9999, 0.5502], ["Si", 0.1672, 0.1665, 0.5507], ["Si", 0.3342, 0.5, 0.5502], ["Si", 0.4997, 0.8323, 0.5512], ["Si", 0.4989, 0.3324, 0.55], ["Si", 0.6676, 0.6683, 0.5506], ["Si", 0.8336, 0.9997, 0.5498], ["Si", 0.6648, 0.1657, 0.5496], ["Si", 0.8327, 0.5001, 0.5496], ["Si", 0.9995, 0.8337, 0.5514], ["Si", 0.0015, 0.3332, 0.5497], ["C", 0.1667, 0.5, 0.5364], ["C", 0.3333, 0.8333, 0.5364], ["C", 0.1667, 1.0, 0.5364], ["C", 0.3333, 0.3333, 0.5364], ["C", 0.5, 0.6667, 0.5364], ["C", 0.5, 0.1667, 0.5364], ["C", 0.6667, 0.5, 0.5364], ["C", 0.8333, 0.8333, 0.5364], ["C", 0.6667, 1.0, 0.5364], ["C", 0.8333, 0.3333, 0.5364], ["C", 0.0, 0.6667, 0.5364], ["C", 0.0, 0.1667, 0.5364], ["Si", 0.1667, 0.5, 0.4945], ["Si", 0.3333, 0.8333, 0.4945], ["Si", 0.1667, 1.0, 0.4945], ["Si", 0.3333, 0.3333, 0.4945], ["Si", 0.5, 0.6667, 0.4945], ["Si", 0.5, 0.1667, 0.4945], ["Si", 0.6667, 0.5, 0.4945], ["Si", 0.8333, 0.8333, 0.4945], ["Si", 0.6667, 1.0, 0.4945], ["Si", 0.8333, 0.3333, 0.4945], ["Si", 0.0, 0.6667, 0.4945], ["Si", 0.0, 0.1667, 0.4945], ["C", 0.1667, 0.6667, 0.4806], ["C", 0.3333, 0.0, 0.4806], ["C", 0.1667, 0.1667, 0.4806], ["C", 0.3333, 0.5, 0.4806], ["C", 0.5, 0.8333, 0.4806], ["C", 0.5, 0.3333, 0.4806], ["C", 0.6667, 0.6667, 0.4806], ["C", 0.8333, 0.0, 0.4806], ["C", 0.6667, 0.1667, 0.4806], ["C", 0.8333, 0.5, 0.4806], ["C", 0.0, 0.8333, 0.4806], ["C", 0.0, 0.3333, 0.4806], ["Si", 0.1667, 0.6667, 0.4389], ["Si", 0.3333, 0.0, 0.4389], ["Si", 0.1667, 0.1667, 0.4389], ["Si", 0.3333, 0.5, 0.4389], ["Si", 0.5, 0.8333, 0.4389], ["Si", 0.5, 0.3333, 0.4389], ["Si", 0.6667, 0.6667, 0.4389], ["Si", 0.8333, 0.0, 0.4389], ["Si", 0.6667, 0.1667, 0.4389], ["Si", 0.8333, 0.5, 0.4389], ["Si", 0.0, 0.8333, 0.4389], ["Si", 0.0, 0.3333, 0.4389], ["C", 1.0, 0.5, 0.4251], ["C", 0.1667, 0.8333, 0.4251], ["C", 0.0, 0.0, 0.4251], ["C", 0.1667, 0.3333, 0.4251], ["C", 0.3333, 0.6667, 0.4251], ["C", 0.3333, 0.1667, 0.4251], ["C", 0.5, 0.5, 0.4251], ["C", 0.6667, 0.8333, 0.4251], ["C", 0.5, 1.0, 0.4251], ["C", 0.6667, 0.3333, 0.4251], ["C", 0.8333, 0.6667, 0.4251], ["C", 0.8333, 0.1667, 0.4251], ["Si", 1.0, 0.5, 0.3832], ["Si", 0.1667, 0.8333, 0.3832], ["Si", 0.0, 0.0, 0.3832], ["Si", 0.1667, 0.3333, 0.3832], ["Si", 0.3333, 0.6667, 0.3832], ["Si", 0.3333, 0.1667, 0.3832], ["Si", 0.5, 0.5, 0.3832], ["Si", 0.6667, 0.8333, 0.3832], ["Si", 0.5, 1.0, 0.3832], ["Si", 0.6667, 0.3333, 0.3832], ["Si", 0.8333, 0.6667, 0.3832], ["Si", 0.8333, 0.1667, 0.3832], ["C", 0.1667, 0.6667, 0.3693], ["C", 0.3333, 0.0, 0.3693], ["C", 0.1667, 0.1667, 0.3693], ["C", 0.3333, 0.5, 0.3693], ["C", 0.5, 0.8333, 0.3693], ["C", 0.5, 0.3333, 0.3693], ["C", 0.6667, 0.6667, 0.3693], ["C", 0.8333, 0.0, 0.3693], ["C", 0.6667, 0.1667, 0.3693], ["C", 0.8333, 0.5, 0.3693], ["C", 0.0, 0.8333, 0.3693], ["C", 0.0, 0.3333, 0.3693], ["H", 0.1667, 0.6667, 0.3456], ["H", 0.3333, 0.0, 0.3456], ["H", 0.1667, 0.1667, 0.3456], ["H", 0.3333, 0.5, 0.3456], ["H", 0.5, 0.8333, 0.3456], ["H", 0.5, 0.3333, 0.3456], ["H", 0.6667, 0.6667, 0.3456], ["H", 0.8333, 0.0, 0.3456], ["H", 0.6667, 0.1667, 0.3456], ["H", 0.8333, 0.5, 0.3456], ["H", 0.0, 0.8333, 0.3456], ["H", 0.0, 0.3333, 0.3456], ["Si", 0.0024, 0.5051, 0.9988], ["Si", 0.1712, 0.8455, 0.9989], ["Si", 0.9943, 0.9999, 0.9992], ["Si", 0.1643, 0.3373, 0.9989], ["Si", 0.3351, 0.6741, 0.9997], ["Si", 0.3336, 0.1692, 0.9998], ["Si", 0.503, 0.5056, 0.0007], ["Si", 0.6637, 0.8389, 0.9983], ["Si", 0.5027, 0.0073, 0.0013], ["Si", 0.6631, 0.3378, 0.0018], ["Si", 0.8335, 0.6719, 0.9999], ["Si", 0.8276, 0.1753, 0.9997], ["C", 0.1667, 0.6729, 0.0127], ["C", 0.3357, 0.0057, 0.0148], ["C", 0.164, 0.169, 0.0125], ["C", 0.3328, 0.5037, 0.0129], ["C", 0.5, 0.8382, 0.0144], ["C", 0.4976, 0.3372, 0.0149], ["C", 0.6682, 0.6738, 0.0139], ["C", 0.8306, 0.0063, 0.0127], ["C", 0.6648, 0.1731, 0.0156], ["C", 0.8346, 0.5044, 0.0131], ["C", 0.0002, 0.8369, 0.0137], ["C", 0.9997, 0.338, 0.0134], ["Si", 0.1666, 0.6679, 0.055], ["Si", 0.3337, 0.0008, 0.0558], ["Si", 0.1659, 0.167, 0.0549], ["Si", 0.3331, 0.5005, 0.0552], ["Si", 0.5001, 0.834, 0.0556], ["Si", 0.4993, 0.3336, 0.056], ["Si", 0.6671, 0.6684, 0.0554], ["Si", 0.8326, 0.001, 0.0549], ["Si", 0.6663, 0.1675, 0.0563], ["Si", 0.834, 0.5009, 0.0554], ["Si", 0.0001, 0.8339, 0.0554], ["Si", 0.0, 0.334, 0.0553], ["C", 0.1667, 0.5, 0.0695], ["C", 0.3333, 0.8333, 0.0695], ["C", 0.1667, 1.0, 0.0695], ["C", 0.3333, 0.3333, 0.0695], ["C", 0.5, 0.6667, 0.0695], ["C", 0.5, 0.1667, 0.0695], ["C", 0.6667, 0.5, 0.0695], ["C", 0.8333, 0.8333, 0.0695], ["C", 0.6667, 1.0, 0.0695], ["C", 0.8333, 0.3333, 0.0695], ["C", 0.0, 0.6667, 0.0695], ["C", 0.0, 0.1667, 0.0695], ["Si", 0.1667, 0.5, 0.1113], ["Si", 0.3333, 0.8333, 0.1113], ["Si", 0.1667, 1.0, 0.1113], ["Si", 0.3333, 0.3333, 0.1113], ["Si", 0.5, 0.6667, 0.1113], ["Si", 0.5, 0.1667, 0.1113], ["Si", 0.6667, 0.5, 0.1113], ["Si", 0.8333, 0.8333, 0.1113], ["Si", 0.6667, 1.0, 0.1113], ["Si", 0.8333, 0.3333, 0.1113], ["Si", 0.0, 0.6667, 0.1113], ["Si", 0.0, 0.1667, 0.1113], ["C", 0.1667, 0.6667, 0.1253], ["C", 0.3333, 0.0, 0.1253], ["C", 0.1667, 0.1667, 0.1253], ["C", 0.3333, 0.5, 0.1253], ["C", 0.5, 0.8333, 0.1253], ["C", 0.5, 0.3333, 0.1253], ["C", 0.6667, 0.6667, 0.1253], ["C", 0.8333, 0.0, 0.1253], ["C", 0.6667, 0.1667, 0.1253], ["C", 0.8333, 0.5, 0.1253], ["C", 0.0, 0.8333, 0.1253], ["C", 0.0, 0.3333, 0.1253], ["Si", 0.1667, 0.6667, 0.167], ["Si", 0.3333, 0.0, 0.167], ["Si", 0.1667, 0.1667, 0.167], ["Si", 0.3333, 0.5, 0.167], ["Si", 0.5, 0.8333, 0.167], ["Si", 0.5, 0.3333, 0.167], ["Si", 0.6667, 0.6667, 0.167], ["Si", 0.8333, 0.0, 0.167], ["Si", 0.6667, 0.1667, 0.167], ["Si", 0.8333, 0.5, 0.167], ["Si", 0.0, 0.8333, 0.167], ["Si", 0.0, 0.3333, 0.167], ["C", 1.0, 0.5, 0.1808], ["C", 0.1667, 0.8333, 0.1808], ["C", 0.0, 0.0, 0.1808], ["C", 0.1667, 0.3333, 0.1808], ["C", 0.3333, 0.6667, 0.1808], ["C", 0.3333, 0.1667, 0.1808], ["C", 0.5, 0.5, 0.1808], ["C", 0.6667, 0.8333, 0.1808], ["C", 0.5, 1.0, 0.1808], ["C", 0.6667, 0.3333, 0.1808], ["C", 0.8333, 0.6667, 0.1808], ["C", 0.8333, 0.1667, 0.1808], ["Si", 1.0, 0.5, 0.2227], ["Si", 0.1667, 0.8333, 0.2227], ["Si", 0.0, 0.0, 0.2227], ["Si", 0.1667, 0.3333, 0.2227], ["Si", 0.3333, 0.6667, 0.2227], ["Si", 0.3333, 0.1667, 0.2227], ["Si", 0.5, 0.5, 0.2227], ["Si", 0.6667, 0.8333, 0.2227], ["Si", 0.5, 1.0, 0.2227], ["Si", 0.6667, 0.3333, 0.2227], ["Si", 0.8333, 0.6667, 0.2227], ["Si", 0.8333, 0.1667, 0.2227], ["C", 0.1667, 0.6667, 0.2366], ["C", 0.3333, 0.0, 0.2366], ["C", 0.1667, 0.1667, 0.2366], ["C", 0.3333, 0.5, 0.2366], ["C", 0.5, 0.8333, 0.2366], ["C", 0.5, 0.3333, 0.2366], ["C", 0.6667, 0.6667, 0.2366], ["C", 0.8333, 0.0, 0.2366], ["C", 0.6667, 0.1667, 0.2366], ["C", 0.8333, 0.5, 0.2366], ["C", 0.0, 0.8333, 0.2366], ["C", 0.0, 0.3333, 0.2366], ["H", 0.1667, 0.6667, 0.2603], ["H", 0.3333, 0.0, 0.2603], ["H", 0.1667, 0.1667, 0.2603], ["H", 0.3333, 0.5, 0.2603], ["H", 0.5, 0.8333, 0.2603], ["H", 0.5, 0.3333, 0.2603], ["H", 0.6667, 0.6667, 0.2603], ["H", 0.8333, 0.0, 0.2603], ["H", 0.6667, 0.1667, 0.2603], ["H", 0.8333, 0.5, 0.2603], ["H", 0.0, 0.8333, 0.2603], ["H", 0.0, 0.3333, 0.2603], ["Ta", 0.3486, 0.473, 0.6716], ["O", 0.0584, 0.8448, 0.9153], ["O", 0.6527, 0.3399, 0.9653], ["O", 0.0987, 0.3621, 0.7991], ["O", 0.8579, 0.9474, 0.9044], ["O", 0.5175, 0.504, 0.965], ["O", 0.8038, 0.6279, 0.6433], ["Ta", 0.505, 0.915, 0.8374], ["O", 0.377, 0.2618, 0.7426], ["Ta", 0.6672, 0.0679, 0.7669], ["Ta", 0.9003, 0.8349, 0.9313], ["O", 0.0269, 0.5121, 0.8966], ["O", 0.7164, 0.9613, 0.6954], ["O", 0.3457, 0.8704, 0.919], ["O", 0.2439, 0.9179, 0.7557], ["O", 0.6526, 0.0286, 0.9161], ["O", 0.7518, 0.6129, 0.7007], ["O", 0.5398, 0.1037, 0.8416], ["O", 0.234, 0.4216, 0.7043], ["Ta", 0.9599, 0.9833, 0.7721], ["O", 0.0275, 0.8729, 0.7985], ["O", 0.9413, 0.4468, 0.8325], ["O", 0.9883, 0.0238, 0.6436], ["O", 0.9418, 0.2396, 0.6876], ["Ta", 0.6595, 0.4689, 0.6702], ["O", 0.3087, 0.9284, 0.8215], ["O", 0.1881, 0.8793, 0.964], ["Ta", 0.2671, 0.0115, 0.9286], ["O", 0.8184, 0.1709, 0.6383], ["O", 0.336, 0.1677, 0.9642], ["O", 0.2439, 0.4692, 0.9111], ["O", 0.3621, 0.8426, 0.6888], ["O", 0.0788, 0.1449, 0.7517], ["O", 0.1862, 0.8496, 0.6433], ["O", 0.2394, 0.4203, 0.8519], ["O", 0.7769, 0.542, 0.8552], ["O", 0.7734, 0.2388, 0.8732], ["O", 0.4919, 0.0069, 0.6417], ["O", 0.9719, 0.9725, 0.9636], ["Ta", 0.3669, 0.0926, 0.7312], ["O", 0.6183, 0.6708, 0.8108], ["O", 0.2225, 0.0098, 0.7004], ["O", 0.7888, 0.2215, 0.7908], ["O", 0.7612, 0.9295, 0.7649], ["Ta", 0.8535, 0.6313, 0.736], ["O", 0.9808, 0.1703, 0.8612], ["O", 0.1901, 0.126, 0.9183], ["O", 0.5629, 0.3983, 0.8023], ["O", 0.8051, 0.199, 0.965], ["Ta", 0.8889, 0.3479, 0.7126], ["Ta", 0.517, 0.8295, 0.7023], ["O", 0.8428, 0.5021, 0.7692], ["Zn", 0.3021, 0.3118, 0.9363], ["Ta", 0.362, 0.5824, 0.8769], ["O", 0.826, 0.6691, 0.9634], ["Ta", 0.9581, 0.4295, 0.789], ["O", 0.4796, 0.4129, 0.9128], ["O", 0.4876, 0.7191, 0.9073], ["O", 0.9322, 0.2402, 0.9164], ["O", 0.5241, 0.5872, 0.8628], ["Ta", 0.4818, 0.8368, 0.9366], ["O", 0.7444, 0.3913, 0.9142], ["O", 0.7437, 0.3667, 0.6928], ["Ta", 0.8664, 0.4354, 0.8709], ["O", 0.7552, 0.1722, 0.7326], ["O", 0.2002, 0.3405, 0.6428], ["O", 0.49, 0.1176, 0.6995], ["O", 0.6562, 0.3362, 0.6402], ["O", 0.336, 0.6266, 0.644], ["O", 0.5164, 0.5056, 0.6401], ["O", 0.29, 0.0282, 0.8798], ["O", 0.6671, 0.6261, 0.7541], ["O", 0.3461, 0.6903, 0.9638], ["Ta", 0.5685, 0.7093, 0.7736], ["O", 0.1156, 0.6376, 0.7896], ["O", 0.4818, 0.1499, 0.9217], ["O", 0.3359, 0.1451, 0.6421], ["O", 0.5151, 0.8323, 0.7436], ["O", 0.1597, 0.3454, 0.9621], ["Ta", 0.1727, 0.8328, 0.7915], ["O", 0.0095, 0.389, 0.7491], ["Ta", 0.0682, 0.4174, 0.9304], ["O", 0.6708, 0.9512, 0.8578], ["O", 0.9534, 0.8264, 0.7441], ["O", 0.4888, 0.3235, 0.8574], ["O", 0.7458, 0.6623, 0.9122], ["O", 0.9644, 0.076, 0.8075], ["O", 0.648, 0.8386, 0.9625], ["Ta", 0.8177, 0.08, 0.8866], ["O", 0.5482, 0.8895, 0.7984], ["O", 0.4706, 0.3945, 0.6864], ["O", 0.3927, 0.543, 0.7667], ["O", 0.969, 0.5654, 0.7172], ["O", 0.5202, 0.0183, 0.9651], ["Ta", 0.1107, 0.246, 0.8293], ["O", 0.4937, 0.6564, 0.6915], ["O", 0.6999, 0.8799, 0.642], ["O", 0.0143, 0.5011, 0.9622], ["Ta", 0.6625, 0.1986, 0.9353], ["Zn", 0.1876, 0.3587, 0.7451], ["Ta", 0.3711, 0.1279, 0.8473], ["O", 0.362, 0.7362, 0.8545], ["Ta", 0.6428, 0.4914, 0.9339], ["O", 0.5113, 0.0944, 0.7612], ["Zn", 0.5019, 0.421, 0.765], ["Ta", 0.8498, 0.0558, 0.6643], ["O", 0.2385, 0.1703, 0.8256], ["Ta", 0.6044, 0.5045, 0.8365], ["Ta", 0.338, 0.0001, 0.6683]]}, "structure_after_r2scan": {"lattice_angstrom": [[9.228, 5.328, 0.0], [-9.228, 5.328, 0.0], [0.0, 0.0, 45.231]], "sites_fractional": [["Si", 0.0018, 0.4995, 0.5991], ["Si", 0.1707, 0.8349, 0.6077], ["Si", 0.0009, 0.0025, 0.6072], ["Si", 0.1771, 0.3331, 0.6067], ["Si", 0.3383, 0.6571, 0.6092], ["Si", 0.3358, 0.162, 0.6067], ["Si", 0.5053, 0.5003, 0.6045], ["Si", 0.6728, 0.8396, 0.6066], ["Si", 0.4996, 0.9976, 0.6066], ["Si", 0.6646, 0.3287, 0.6053], ["Si", 0.8297, 0.6614, 0.6082], ["Si", 0.8309, 0.1658, 0.6035], ["C", 0.1714, 0.6663, 0.5942], ["C", 0.334, 0.9972, 0.5915], ["C", 0.169, 0.1641, 0.5928], ["C", 0.337, 0.4977, 0.5912], ["C", 0.5001, 0.8299, 0.5937], ["C", 0.5002, 0.3306, 0.5916], ["C", 0.6708, 0.6701, 0.5923], ["C", 0.8376, 0.0028, 0.5909], ["C", 0.6652, 0.1644, 0.5913], ["C", 0.8338, 0.4979, 0.5919], ["C", 0.9996, 0.8315, 0.595], ["C", 0.005, 0.333, 0.5929], ["Si", 0.1685, 0.6675, 0.5504], ["Si", 0.3333, 0.9997, 0.5504], ["Si", 0.1675, 0.1661, 0.5508], ["Si", 0.3344, 0.4998, 0.5502], ["Si", 0.4996, 0.832, 0.5513], ["Si", 0.4991, 0.3318, 0.5502], ["Si", 0.6677, 0.6682, 0.5507], ["Si", 0.8337, 0.9998, 0.5499], ["Si", 0.6651, 0.1655, 0.55], ["Si", 0.8328, 0.4998, 0.5497], ["Si", 0.9996, 0.8335, 0.5515], ["Si", 0.0012, 0.333, 0.5497], ["C", 0.1667, 0.5, 0.5364], ["C", 0.3333, 0.8333, 0.5364], ["C", 0.1667, 1.0, 0.5364], ["C", 0.3333, 0.3333, 0.5364], ["C", 0.5, 0.6667, 0.5364], ["C", 0.5, 0.1667, 0.5364], ["C", 0.6667, 0.5, 0.5364], ["C", 0.8333, 0.8333, 0.5364], ["C", 0.6667, 1.0, 0.5364], ["C", 0.8333, 0.3333, 0.5364], ["C", 0.0, 0.6667, 0.5364], ["C", 0.0, 0.1667, 0.5364], ["Si", 0.1667, 0.5, 0.4945], ["Si", 0.3333, 0.8333, 0.4945], ["Si", 0.1667, 1.0, 0.4945], ["Si", 0.3333, 0.3333, 0.4945], ["Si", 0.5, 0.6667, 0.4945], ["Si", 0.5, 0.1667, 0.4945], ["Si", 0.6667, 0.5, 0.4945], ["Si", 0.8333, 0.8333, 0.4945], ["Si", 0.6667, 1.0, 0.4945], ["Si", 0.8333, 0.3333, 0.4945], ["Si", 0.0, 0.6667, 0.4945], ["Si", 0.0, 0.1667, 0.4945], ["C", 0.1667, 0.6667, 0.4806], ["C", 0.3333, 0.0, 0.4806], ["C", 0.1667, 0.1667, 0.4806], ["C", 0.3333, 0.5, 0.4806], ["C", 0.5, 0.8333, 0.4806], ["C", 0.5, 0.3333, 0.4806], ["C", 0.6667, 0.6667, 0.4806], ["C", 0.8333, 0.0, 0.4806], ["C", 0.6667, 0.1667, 0.4806], ["C", 0.8333, 0.5, 0.4806], ["C", 0.0, 0.8333, 0.4806], ["C", 0.0, 0.3333, 0.4806], ["Si", 0.1667, 0.6667, 0.4389], ["Si", 0.3333, 0.0, 0.4389], ["Si", 0.1667, 0.1667, 0.4389], ["Si", 0.3333, 0.5, 0.4389], ["Si", 0.5, 0.8333, 0.4389], ["Si", 0.5, 0.3333, 0.4389], ["Si", 0.6667, 0.6667, 0.4389], ["Si", 0.8333, 0.0, 0.4389], ["Si", 0.6667, 0.1667, 0.4389], ["Si", 0.8333, 0.5, 0.4389], ["Si", 0.0, 0.8333, 0.4389], ["Si", 0.0, 0.3333, 0.4389], ["C", 1.0, 0.5, 0.4251], ["C", 0.1667, 0.8333, 0.4251], ["C", 0.0, 0.0, 0.4251], ["C", 0.1667, 0.3333, 0.4251], ["C", 0.3333, 0.6667, 0.4251], ["C", 0.3333, 0.1667, 0.4251], ["C", 0.5, 0.5, 0.4251], ["C", 0.6667, 0.8333, 0.4251], ["C", 0.5, 1.0, 0.4251], ["C", 0.6667, 0.3333, 0.4251], ["C", 0.8333, 0.6667, 0.4251], ["C", 0.8333, 0.1667, 0.4251], ["Si", 1.0, 0.5, 0.3832], ["Si", 0.1667, 0.8333, 0.3832], ["Si", 0.0, 0.0, 0.3832], ["Si", 0.1667, 0.3333, 0.3832], ["Si", 0.3333, 0.6667, 0.3832], ["Si", 0.3333, 0.1667, 0.3832], ["Si", 0.5, 0.5, 0.3832], ["Si", 0.6667, 0.8333, 0.3832], ["Si", 0.5, 1.0, 0.3832], ["Si", 0.6667, 0.3333, 0.3832], ["Si", 0.8333, 0.6667, 0.3832], ["Si", 0.8333, 0.1667, 0.3832], ["C", 0.1667, 0.6667, 0.3693], ["C", 0.3333, 0.0, 0.3693], ["C", 0.1667, 0.1667, 0.3693], ["C", 0.3333, 0.5, 0.3693], ["C", 0.5, 0.8333, 0.3693], ["C", 0.5, 0.3333, 0.3693], ["C", 0.6667, 0.6667, 0.3693], ["C", 0.8333, 0.0, 0.3693], ["C", 0.6667, 0.1667, 0.3693], ["C", 0.8333, 0.5, 0.3693], ["C", 0.0, 0.8333, 0.3693], ["C", 0.0, 0.3333, 0.3693], ["H", 0.1667, 0.6667, 0.3456], ["H", 0.3333, 0.0, 0.3456], ["H", 0.1667, 0.1667, 0.3456], ["H", 0.3333, 0.5, 0.3456], ["H", 0.5, 0.8333, 0.3456], ["H", 0.5, 0.3333, 0.3456], ["H", 0.6667, 0.6667, 0.3456], ["H", 0.8333, 0.0, 0.3456], ["H", 0.6667, 0.1667, 0.3456], ["H", 0.8333, 0.5, 0.3456], ["H", 0.0, 0.8333, 0.3456], ["H", 0.0, 0.3333, 0.3456], ["Si", 0.0002, 0.5031, 0.999], ["Si", 0.169, 0.8415, 0.9994], ["Si", 0.9917, 0.9965, 0.9992], ["Si", 0.1613, 0.3332, 0.9996], ["Si", 0.3327, 0.6713, 0.0007], ["Si", 0.3304, 0.1656, 0.9998], ["Si", 0.499, 0.5021, 0.0017], ["Si", 0.6612, 0.8349, 0.9991], ["Si", 0.5013, 0.0045, 0.0013], ["Si", 0.6603, 0.3346, 0.0007], ["Si", 0.8299, 0.6676, 0.9999], ["Si", 0.8277, 0.1758, 0.9984], ["C", 0.1645, 0.6706, 0.013], ["C", 0.3342, 0.0031, 0.0145], ["C", 0.1616, 0.1655, 0.0125], ["C", 0.3296, 0.5007, 0.0133], ["C", 0.4984, 0.8361, 0.0148], ["C", 0.4952, 0.3337, 0.0146], ["C", 0.6657, 0.6703, 0.0141], ["C", 0.8292, 0.0052, 0.012], ["C", 0.6644, 0.1713, 0.0146], ["C", 0.8317, 0.501, 0.0127], ["C", 0.9977, 0.8336, 0.0135], ["C", 0.9978, 0.336, 0.0134], ["Si", 0.1661, 0.6675, 0.0552], ["Si", 0.3336, 0.0005, 0.0558], ["Si", 0.1654, 0.1661, 0.0551], ["Si", 0.3324, 0.4999, 0.0555], ["Si", 0.4999, 0.8339, 0.0559], ["Si", 0.499, 0.3327, 0.0559], ["Si", 0.6669, 0.6678, 0.0556], ["Si", 0.8325, 0.0013, 0.0547], ["Si", 0.6664, 0.1674, 0.0559], ["Si", 0.8333, 0.5001, 0.0552], ["Si", 0.9995, 0.8331, 0.0553], ["Si", 0.9994, 0.3334, 0.0553], ["C", 0.1667, 0.5, 0.0695], ["C", 0.3333, 0.8333, 0.0695], ["C", 0.1667, 1.0, 0.0695], ["C", 0.3333, 0.3333, 0.0695], ["C", 0.5, 0.6667, 0.0695], ["C", 0.5, 0.1667, 0.0695], ["C", 0.6667, 0.5, 0.0695], ["C", 0.8333, 0.8333, 0.0695], ["C", 0.6667, 1.0, 0.0695], ["C", 0.8333, 0.3333, 0.0695], ["C", 0.0, 0.6667, 0.0695], ["C", 0.0, 0.1667, 0.0695], ["Si", 0.1667, 0.5, 0.1113], ["Si", 0.3333, 0.8333, 0.1113], ["Si", 0.1667, 1.0, 0.1113], ["Si", 0.3333, 0.3333, 0.1113], ["Si", 0.5, 0.6667, 0.1113], ["Si", 0.5, 0.1667, 0.1113], ["Si", 0.6667, 0.5, 0.1113], ["Si", 0.8333, 0.8333, 0.1113], ["Si", 0.6667, 1.0, 0.1113], ["Si", 0.8333, 0.3333, 0.1113], ["Si", 0.0, 0.6667, 0.1113], ["Si", 0.0, 0.1667, 0.1113], ["C", 0.1667, 0.6667, 0.1253], ["C", 0.3333, 0.0, 0.1253], ["C", 0.1667, 0.1667, 0.1253], ["C", 0.3333, 0.5, 0.1253], ["C", 0.5, 0.8333, 0.1253], ["C", 0.5, 0.3333, 0.1253], ["C", 0.6667, 0.6667, 0.1253], ["C", 0.8333, 0.0, 0.1253], ["C", 0.6667, 0.1667, 0.1253], ["C", 0.8333, 0.5, 0.1253], ["C", 0.0, 0.8333, 0.1253], ["C", 0.0, 0.3333, 0.1253], ["Si", 0.1667, 0.6667, 0.167], ["Si", 0.3333, 0.0, 0.167], ["Si", 0.1667, 0.1667, 0.167], ["Si", 0.3333, 0.5, 0.167], ["Si", 0.5, 0.8333, 0.167], ["Si", 0.5, 0.3333, 0.167], ["Si", 0.6667, 0.6667, 0.167], ["Si", 0.8333, 0.0, 0.167], ["Si", 0.6667, 0.1667, 0.167], ["Si", 0.8333, 0.5, 0.167], ["Si", 0.0, 0.8333, 0.167], ["Si", 0.0, 0.3333, 0.167], ["C", 1.0, 0.5, 0.1808], ["C", 0.1667, 0.8333, 0.1808], ["C", 0.0, 0.0, 0.1808], ["C", 0.1667, 0.3333, 0.1808], ["C", 0.3333, 0.6667, 0.1808], ["C", 0.3333, 0.1667, 0.1808], ["C", 0.5, 0.5, 0.1808], ["C", 0.6667, 0.8333, 0.1808], ["C", 0.5, 1.0, 0.1808], ["C", 0.6667, 0.3333, 0.1808], ["C", 0.8333, 0.6667, 0.1808], ["C", 0.8333, 0.1667, 0.1808], ["Si", 1.0, 0.5, 0.2227], ["Si", 0.1667, 0.8333, 0.2227], ["Si", 0.0, 0.0, 0.2227], ["Si", 0.1667, 0.3333, 0.2227], ["Si", 0.3333, 0.6667, 0.2227], ["Si", 0.3333, 0.1667, 0.2227], ["Si", 0.5, 0.5, 0.2227], ["Si", 0.6667, 0.8333, 0.2227], ["Si", 0.5, 1.0, 0.2227], ["Si", 0.6667, 0.3333, 0.2227], ["Si", 0.8333, 0.6667, 0.2227], ["Si", 0.8333, 0.1667, 0.2227], ["C", 0.1667, 0.6667, 0.2366], ["C", 0.3333, 0.0, 0.2366], ["C", 0.1667, 0.1667, 0.2366], ["C", 0.3333, 0.5, 0.2366], ["C", 0.5, 0.8333, 0.2366], ["C", 0.5, 0.3333, 0.2366], ["C", 0.6667, 0.6667, 0.2366], ["C", 0.8333, 0.0, 0.2366], ["C", 0.6667, 0.1667, 0.2366], ["C", 0.8333, 0.5, 0.2366], ["C", 0.0, 0.8333, 0.2366], ["C", 0.0, 0.3333, 0.2366], ["H", 0.1667, 0.6667, 0.2603], ["H", 0.3333, 0.0, 0.2603], ["H", 0.1667, 0.1667, 0.2603], ["H", 0.3333, 0.5, 0.2603], ["H", 0.5, 0.8333, 0.2603], ["H", 0.5, 0.3333, 0.2603], ["H", 0.6667, 0.6667, 0.2603], ["H", 0.8333, 0.0, 0.2603], ["H", 0.6667, 0.1667, 0.2603], ["H", 0.8333, 0.5, 0.2603], ["H", 0.0, 0.8333, 0.2603], ["H", 0.0, 0.3333, 0.2603], ["Ta", 0.35, 0.4638, 0.6706], ["O", 0.0494, 0.8269, 0.9154], ["O", 0.6453, 0.3333, 0.9641], ["O", 0.0825, 0.3665, 0.8077], ["O", 0.8468, 0.9269, 0.9031], ["O", 0.5071, 0.4982, 0.9658], ["O", 0.8053, 0.6253, 0.6432], ["Ta", 0.4683, 0.8684, 0.836], ["O", 0.3553, 0.2216, 0.7476], ["Ta", 0.6419, 0.0186, 0.7675], ["Ta", 0.8956, 0.8259, 0.932], ["O", 0.9818, 0.4685, 0.8966], ["O", 0.7165, 0.9413, 0.6953], ["O", 0.3439, 0.8612, 0.9188], ["O", 0.229, 0.8709, 0.7533], ["O", 0.6503, 0.0092, 0.92], ["O", 0.7708, 0.615, 0.7008], ["O", 0.497, 0.061, 0.8329], ["O", 0.2343, 0.398, 0.7031], ["Ta", 0.963, 0.9569, 0.7732], ["O", 0.0623, 0.8937, 0.8026], ["O", 0.8584, 0.373, 0.8336], ["O", 0.9904, 0.0198, 0.6439], ["O", 0.9308, 0.2201, 0.6925], ["Ta", 0.6655, 0.4667, 0.6707], ["O", 0.2799, 0.8253, 0.8162], ["O", 0.1855, 0.8715, 0.964], ["Ta", 0.2601, 0.9945, 0.9283], ["O", 0.8267, 0.1704, 0.6396], ["O", 0.3269, 0.1593, 0.9637], ["O", 0.2258, 0.4849, 0.9149], ["O", 0.3683, 0.8414, 0.6906], ["O", 0.0588, 0.0773, 0.7428], ["O", 0.1889, 0.8447, 0.6434], ["O", 0.2224, 0.3873, 0.8608], ["O", 0.8054, 0.569, 0.8579], ["O", 0.7274, 0.2068, 0.8872], ["O", 0.4942, 0.0041, 0.6423], ["O", 0.9698, 0.9661, 0.9632], ["Ta", 0.3488, 0.0595, 0.7326], ["O", 0.6836, 0.6735, 0.8095], ["O", 0.212, 0.9876, 0.7001], ["O", 0.7664, 0.1644, 0.7928], ["O", 0.7653, 0.9017, 0.7671], ["Ta", 0.8376, 0.5814, 0.7366], ["O", 0.943, 0.1395, 0.8568], ["O", 0.1804, 0.1052, 0.9163], ["O", 0.5513, 0.3668, 0.8084], ["O", 0.8164, 0.211, 0.9628], ["Ta", 0.8656, 0.3207, 0.7185], ["Ta", 0.5185, 0.8174, 0.7031], ["O", 0.7873, 0.395, 0.7583], ["Zn", 0.2779, 0.2842, 0.937], ["Ta", 0.3698, 0.5535, 0.883], ["O", 0.8181, 0.6613, 0.9632], ["Ta", 0.9186, 0.3711, 0.7917], ["O", 0.4462, 0.4243, 0.9113], ["O", 0.4955, 0.7092, 0.9091], ["O", 0.9448, 0.2126, 0.9138], ["O", 0.5163, 0.5603, 0.8581], ["Ta", 0.48, 0.8275, 0.9376], ["O", 0.7198, 0.3961, 0.9145], ["O", 0.7362, 0.3593, 0.6956], ["Ta", 0.8198, 0.406, 0.8734], ["O", 0.729, 0.126, 0.7337], ["O", 0.1985, 0.3354, 0.6424], ["O", 0.4808, 0.1115, 0.7011], ["O", 0.6622, 0.334, 0.6409], ["O", 0.3367, 0.6221, 0.6441], ["O", 0.516, 0.5002, 0.6404], ["O", 0.3092, 0.0337, 0.8784], ["O", 0.6477, 0.572, 0.7534], ["O", 0.3445, 0.6871, 0.9649], ["Ta", 0.5833, 0.6841, 0.7753], ["O", 0.0154, 0.5811, 0.7897], ["O", 0.4728, 0.1416, 0.922], ["O", 0.3362, 0.1428, 0.6428], ["O", 0.5208, 0.8023, 0.7447], ["O", 0.1488, 0.3286, 0.9625], ["Ta", 0.1382, 0.7844, 0.7884], ["O", 0.994, 0.3345, 0.7526], ["Ta", 0.0449, 0.3913, 0.9322], ["O", 0.6385, 0.9393, 0.86], ["O", 0.9407, 0.7594, 0.7558], ["O", 0.5565, 0.3281, 0.864], ["O", 0.726, 0.6564, 0.9134], ["O", 0.0017, 0.0948, 0.8016], ["O", 0.6445, 0.8292, 0.9633], ["Ta", 0.7972, 0.0552, 0.8871], ["O", 0.5453, 0.8424, 0.8007], ["O", 0.4771, 0.3908, 0.6869], ["O", 0.406, 0.5273, 0.7797], ["O", 0.9758, 0.5376, 0.7197], ["O", 0.5208, 0.0138, 0.965], ["Ta", 0.1076, 0.2391, 0.8332], ["O", 0.4889, 0.644, 0.6914], ["O", 0.7011, 0.877, 0.6418], ["O", 0.0116, 0.4984, 0.9624], ["Ta", 0.6548, 0.1917, 0.9329], ["Zn", 0.1269, 0.275, 0.7339], ["Ta", 0.402, 0.1559, 0.849], ["O", 0.358, 0.6957, 0.8589], ["Ta", 0.6182, 0.4869, 0.9334], ["O", 0.489, 0.0497, 0.7623], ["Zn", 0.476, 0.3801, 0.771], ["Ta", 0.8513, 0.048, 0.665], ["O", 0.2569, 0.1857, 0.8305], ["Ta", 0.6337, 0.5142, 0.8365], ["Ta", 0.3389, 0.9965, 0.6685]]}, "definitions": "The barrier for holes is the channel's valence edge less the insulator's, and that for electrons is the insulator's conduction edge less the channel's. By our own rule, the glass's valence edge passes over one filled level for every 20 anions, which in oxides usually puts it 0.2 to 0.7 eV under the highest, and with nitrogen can put it further. Its conduction edge passes over up to as many empty levels that are spread over fewer than ten atoms.", "run_times": ["r²SCAN and HSE06 on the channel's crystal (8 atoms): 8 s on 16 vCPUs (Intel Xeon).", "melt, quench and vibrations of the glass with PET-MAD, 6 runs (97 atoms): 1,126 to 2,137 s each on 4 vCPUs (AMD EPYC, Intel Xeon).", "r²SCAN relaxation of the glass in the DFT code, 6 runs (97 atoms): 200 to 840 s each on 16 vCPUs (Intel Xeon).", "levels of the glass in the DFT code, once with HSE06 and twice with dielectric-dependent PBE0, 6 runs (97 atoms): 305 to 624 s each on 16 vCPUs (Intel Xeon).", "melt and quench of the insulator on the channel with PET-MAD, 10 runs (277 atoms): 1,338 to 4,144 s each on 16 vCPUs (AMD EPYC).", "r²SCAN relaxation of the stack in the DFT code, 10 runs (373 atoms): 227 to 545 s each on 16 vCPUs (Intel Xeon)."]}